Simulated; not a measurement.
{"formula": "Bi2Mg4O9", "space_group": "P-3c1", "property": "point defect", "of": {"defect": "interstitial H"}, "method": {"name": "DD-RSH-CAM supercell at one k-point, with the atoms held where r²SCAN left them after a search in PBEsol, and corrected for its size", "program": "VASP 6.6.1, with our DFT code for the band gap and the permittivities, and pydefect 0.10.1 for the correction", "known_error": "Hydrogen's levels were 0.13 eV from measured ones on average in eight semiconductors."}, "notes": ["Charges from +1 to −1 were calculated, in a supercell of 120 atoms whose images lie 10.6 Å apart. There, at one mean-value k-point, away from Γ, VASP relaxed twelve defect structures with PBEsol, and then, with r²SCAN, the best at each charge that the defect held. A relaxation stops, often at its first step in the second functional, once it is predicted to gain under 4 meV more in the first or 8 meV in the second, and that gain is counted. One that runs out of steps may have up to 50 meV left. The size correction (after Kumagai and Oba) uses a static permittivity of 9.8 to 13.7 by axis.", "Only its likeliest places were calculated, so a lower one may have been missed. Only the nearest neighbours are listed, so longer bonds may be left out.", "In our tests on nine oxides of Zn, Cd or main-group metals, DD-RSH-CAM's gap was always wider than the measured one, by 0.7 eV on average. So this gap may be too wide, and levels may lie nearer one edge or both than is given.", "The remaining notes are on the crystal's structure and ground state.", "The gap in r²SCAN is typically 20 to 30% too narrow, by our tests."], "caution": "Some of these results are doubtful; see the notes after them.", "values": {"host_band_gap_eV": 4.0, "stable_charges": [1, 0, -1], "transition_levels": [{"charges": "+1/0", "above_valence_band_eV": 3.26, "below_conduction_band_eV": 0.74}, {"charges": "0/-1", "above_valence_band_eV": 3.86, "below_conduction_band_eV": 0.14}]}, "structure": {"cell": {"a": 5.287, "c": 14.23}, "sites": [["Bi", "4c", 0, 0, 0.1406], ["Mg", "4d", "1/3", "2/3", 0.0166], ["Mg", "4d", "1/3", "2/3", 0.3124], ["O", "6f", 0.2966, 0, 0.25], ["O", "12g", 0.0298, 0.3704, 0.9163]], "relaxed_in": "r²SCAN", "starting_structure": "a calculated one from the Alexandria database"}, "ground_state": {"method": "r²SCAN", "program": "our DFT code", "energy_above_hull_meV_per_atom": 0, "magnetic_order": "none"}, "notes_on_the_results": {"notes": ["VASP then ran DD-RSH-CAM on three of the defect's structures and on the perfect cell, with the atoms held. Those are the states that were stable in r²SCAN or might become so, and the hybrid hasn't tested any other charge. The valence-band top is the perfect cell's highest level, moved by r²SCAN's step from its k-point to the true top, and the gap of 4.0 eV is DD-RSH-CAM's by our DFT code. These values leave out spin–orbit coupling, which widens the ground state's gap by 0.04 eV. DD-RSH-CAM's share of exact exchange falls from 100% at short range to 23% at long range, which is the inverse of the crystal's electronic permittivity, and is half way between at 0.4 Å.", "As the Fermi level rises through the gap, the defect's charge goes from +1 to 0, then −1. (+1/0) lies 3.26 eV above the valence-band top and 0.74 eV below the conduction-band bottom. (0/−1) lies 3.86 eV above the valence-band top and 0.14 eV below the conduction-band bottom.", "Counting from the valence-band top, the study from r²SCAN's energies, in HSE06's gap of 2.8 eV, has (+1/0) not settled.", "At a charge of +1, it has 1 O at 0.99 Å. At a charge of 0, with one unpaired electron and 60% of the atoms' spin on two O, it has 1 O at 0.97 Å. At a charge of −1, it has 1 O at 0.98 Å.", "At a charge of −1, DD-RSH-CAM leaves a force of 1.1 eV/Å, net of any in the perfect cell, on an atom, so that state might gain up to some tenths of an eV by relaxing. At a charge of 0 the structure wasn't relaxed in the hybrid, and may spread the electron too far in so polar a crystal, so its level may be deeper."]}, "run_times": {"this_property": ["Our DFT code, r²SCAN DFPT permittivity and Born charges with their ground state (30 atoms, 50 k-points, further k-points of its own for the field's response): 38 s on 16 vCPUs (AMD EPYC).", "Our DFT code, RPA@r²SCAN dielectric matrix at one q-point with its ground state (30 atoms, 4 k-points, 1,437 empty bands, 150 eV screening cutoff): 47 s on 16 vCPUs (AMD EPYC).", "Our DFT code, DD-RSH-CAM single point (30 atoms, 36 k-points): 70 s on 16 vCPUs (AMD EPYC).", "Our DFT code, DD-RSH-CAM's screened stand-in single point with band energies (30 atoms, 36 k-points, bands at 1 k-point): 75 s on 16 vCPUs (AMD EPYC).", "Our DFT code, HSE06 single point with band energies (30 atoms, 36 k-points, bands at 1 k-point): 78 s on 16 vCPUs (AMD EPYC).", "Our DFT code, r²SCAN single point with band energies (30 atoms, 72 k-points, bands at 4 k-points): 20 s on 4 vCPUs (AMD EPYC).", "Our DFT code, r²SCAN DFPT Γ-point phonons, permittivity and Born charges with their ground state (30 atoms, 50 k-points, further k-points of its own for the field's response): 2.0 min on 16 vCPUs (AMD EPYC).", "pydefect, finite-size charge corrections, 19 runs: 2 to 4 s each on 4 vCPUs, summing to 48 s.", "Its runs, timed or not, include those on the perfect crystal, and the semilocal search for the defect's structures."]}}